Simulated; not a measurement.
{"formula": "Y2GeO5", "space_group": "C2/c", "property": "electronic permittivity and Born charges", "method": {"name": "HSE06 perturbation theory, with the ions held, on the structure from r²SCAN", "program": "dft", "known_error": "In our tests of HSE06 on 19 crystals without moments, the electronic permittivity was typically 2% from the measured one, and at worst 35% too low."}, "notes": ["The indices and the reflectance, at normal incidence, hold well below the gap and above the vibrations, and the polarisability is by Clausius and Mossotti's relation. A single permittivity is a mean over directions, and the single index and the reflectance follow from the mean electronic permittivity. The principal indices are listed lowest first, and the birefringence is their spread.", "Tensors have x along a and y in the plane of a and b, and a Born tensor is that of the atom at its site's listed position, with a row for each direction of the field. An element's sites are numbered in the structure's order.", "The structure's stability wasn't tested in HSE06.", "The remaining notes are on the crystal's structure and ground state.", "The gap in r²SCAN is typically 20 to 30% too narrow, by our tests."], "structure": {"cell": {"a": 14.876, "b": 6.838, "c": 10.467, "beta": 121.89}, "sites": [["Y", "8f", 0.0351, 0.2422, 0.4649], ["Y", "8f", 0.1376, 0.1278, 0.8371], ["Ge", "8f", 0.1848, 0.4056, 0.3084], ["O", "8f", 0.0168, 0.0973, 0.8972], ["O", "8f", 0.0842, 0.4953, 0.1341], ["O", "8f", 0.1167, 0.2029, 0.3232], ["O", "8f", 0.1965, 0.1542, 0.6757], ["O", "8f", 0.2043, 0.4258, 0.9458]], "relaxed_in": "r²SCAN", "starting_structure": "a measured one from the Crystallography Open Database"}, "values": {"electronic_permittivity": 3.29, "refractive_index": 1.81, "principal_refractive_indices": [1.804, 1.814, 1.826], "birefringence": 0.022, "reflectance_below_the_gap": 0.084, "electronic_polarisability_Å3_per_formula_unit": 11.7, "electronic_permittivity_tensor": [[3.32, 0, 0.02], [0, 3.26, 0], [0.02, 0, 3.31]], "born_charges_e": [{"site": "Y1", "mean": 3.71, "tensor": [[3.46, -0.15, -0.09], [-0.1, 3.74, -0.11], [-0.21, -0.01, 3.93]]}, {"site": "Y2", "mean": 3.75, "tensor": [[3.86, 0.44, -0.06], [0.4, 3.66, 0.17], [0.18, 0.08, 3.72]]}, {"site": "Ge", "mean": 3.26, "tensor": [[3.45, 0.14, 0.24], [0.07, 3.19, 0.08], [0.14, 0, 3.13]]}, {"site": "O1", "mean": -2.41, "tensor": [[-2.84, 0.22, 0.4], [0.28, -2.06, -0.05], [0.41, 0.08, -2.31]]}, {"site": "O2", "mean": -2.05, "tensor": [[-1.48, -0.3, -0.37], [-0.25, -2.31, 0.35], [-0.42, 0.25, -2.35]]}, {"site": "O3", "mean": -2.12, "tensor": [[-2.04, -0.38, 0.19], [-0.44, -2.5, 0.14], [0.22, 0.15, -1.82]]}, {"site": "O4", "mean": -2.07, "tensor": [[-2.93, 0.26, 0], [0.3, -1.37, 0.18], [-0.03, 0.15, -1.93]]}, {"site": "O5", "mean": -2.06, "tensor": [[-1.48, -0.21, -0.31], [-0.21, -2.34, 0.22], [-0.29, 0.31, -2.37]]}]}, "measured": ["Measured on Y2GeO5 (phase not stated): refractive index 1.848."], "ground_state": {"method": "r²SCAN", "program": "dft", "energy_above_hull_meV_per_atom": 0, "magnetic_order": "none"}, "run_times": {"this_property": ["HSE06 single point (32 atoms, 12 k-points): 2.2 min on 16 vCPUs (AMD EPYC).", "HSE06 DFPT permittivity and Born charges with their ground state (32 atoms, 12 k-points): 9.1 min on 16 vCPUs (AMD EPYC).", "Together these used 3.0 vCPU-hours."]}}